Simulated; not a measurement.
{"step": "CH3CHC(O)CHCHCHC* + O* → CH2CHC(O)CHCHCHC* + OH*", "face": "Rh(111)", "about": "Part of a network of reactions for the thermal atomic layer deposition of Rh on itself. The slab was cut from the crystal at rev-vdW-DF2's lattice (a = 3.811 Å), and is 6.6 Å thick, with its lowest 50% of atoms held. In rev-vdW-DF2's tests of this slab with Cl, CO and an adatom, a finer k-mesh than the energies' moved an energy of adsorption by up to 0.01 eV (0.6%), a wider cell (where the site was the same) by 0.04 eV (2.1%), and more held layers by 0.06 eV (3.0%), where the percentages are of those energies' mean size. The clean slab has no moment in rev-vdW-DF2, but r²SCAN+rVV10 has a magnetic state that is 3 meV an atom lower, which isn't used.", "method": "Plane-wave PAW DFT in our DFT code. rev-vdW-DF2 made the structures and vibrations, from starts that learned potentials proposed, and r²SCAN+rVV10, optB88-vdW and RPBE are single points on those structures. optB88-vdW is close kin to rev-vdW-DF2, so their agreement shows little, and RPBE has no dispersion, so it binds large fragments too weakly. A star marks what is adsorbed. Each fragment is alone in its cell on a clean face, where a film that grows is crowded and rough. Energies are electronic, with no zero-point energy unless they say so. The slab is Rh64, with its lowest 32 atoms held, in a cell of 1.01 nm² by 25 Å, with a dipole correction. Its k-mesh is 2×2 shifted for structures and 3×3 shifted for energies, which are extrapolated from a Gaussian smearing of 0.2 eV. Each energy had a search for lower electronic states. rev-vdW-DF2's also tested for a magnet, and the other methods have spin only where it found one. Wavenumbers are with the slab held still, so by the reduced mass the stretch of a bond to one of its atoms is too low, by up to about half where that atom is much the lighter. Reactants and products are each at their lowest found, and apart, from runs that aren't among those timed here. Atoms count as bonded within 1.22 times the sum of their covalent radii plus 0.1 Å, and hollows of different stacking aren't told apart.", "search": "The learned potential PET-MAD began 18 scans and 40 guesses with the bonds half made, and refined the lowest, which it also tried at 24 other places. Another learned potential climbed from 32 copies of the lowest tops. DFT tried 4 of the lowest paths, and a lower one may exist. Moves between sites and conformers are taken to be faster than the step. One calculator jumped between all these structures, which is the likely cause of any warning on its trajectory's energy.", "known_errors": ["Against 15 barriers of small molecules on Ru, Rh, Ir and NiAl, derived from measurements (three are those of functionals that match molecular beams, one of them RPBE), the mean absolute error was 0.41 eV (46% of the mean size) in rev-vdW-DF2, 0.50 (55%) in r²SCAN+rVV10, 0.35 (39%) in optB88-vdW and 0.16 (18%) in RPBE. On average rev-vdW-DF2 put the 7 from the gas 0.56 eV (77%) too low, the 5 splittings on the surface 0.29 eV (31%) too low and the 3 recombinations 0.28 eV (22%) too high. In rev-vdW-DF2, 29 differences between them of over 0.2 eV (0.87 on average) were 58% off, and 86% had the right sign. So rev-vdW-DF2 missed our pass mark (0.2 eV and 25%, with differences under 50% off and 85% right in sign). RPBE met it. Trends between faces are barely tested. No measured case had a halogen, a precursor or a large ligand, or was on Mo or a silicide.", "A random 162 steps were searched again on PET-MAD alone, about three times as hard and from another seed. In rev-vdW-DF2 its top was over 0.1 eV lower (about 14% of a typical barrier) in 24, and that much higher in 11. Only 10 of the lower ones were converged saddles that lead to the products, and those were at most 0.5 eV lower.", "As a test of the program alone, VASP made r²SCAN+rVV10 single points on the same structures for 1099 steps of smaller fragments without spin. Its barriers differed from our DFT code's by a mean 0.004 eV (0.6% of their mean size), and by at most 0.03."], "outcome": "The top is a saddle that was converged on DFT's forces, with a negative curvature along its mode. DFT relaxations from its two sides gave the structures before and after it. Those could stop at 0.05 eV/Å, so either may be a shelf and no true minimum.", "top_above_the_reactants_eV": {"rev-vdW-DF2": 1.21, "r²SCAN+rVV10": 1.33, "optB88-vdW": 1.25, "RPBE": 1.26, "range": "0.12 eV, 10% of their mean size (0.12 eV without RPBE)"}, "reaction_energy_eV": {"rev-vdW-DF2": 0.12, "r²SCAN+rVV10": 0.05, "optB88-vdW": 0.21, "RPBE": 0.37, "range": "0.32 eV, 171% of their mean size (0.16 eV without RPBE)", "signs": "agree"}, "rates": {"about": "By transition-state theory, at kT/h over the highest in free energy of the top and the two sides, with no tunnelling, diffusion or count of equivalent paths. Where two fragments meet, a constant is per site, and is to be multiplied by both coverages. The adsorbate's atoms vibrate harmonically on a rigid slab, with imaginary modes and those under 50 cm⁻¹ raised to that, which understates the entropy of what is loosely bound.", "°C": [200, 300, 400], "forward": {"rev-vdW-DF2_zero_point_change_to_the_top_eV": -0.15, "rev-vdW-DF2_prefactor_over_the_top_at_300_°C_per_s": "4.1e+12", "log10_rate_constant_per_s": {"rev-vdW-DF2": [1.3, 3.3, 4.7], "r²SCAN+rVV10": [0.1, 2.3, 3.9], "optB88-vdW": [0.9, 3.0, 4.5], "RPBE": [0.7, 2.9, 4.4], "range": [1.2, 1.0, 0.8], "range_without_RPBE": [1.2, 1.0, 0.8]}}, "backward": {"rev-vdW-DF2_zero_point_change_to_the_top_eV": -0.14, "rev-vdW-DF2_prefactor_over_the_top_at_300_°C_per_s": "1.0e+13", "log10_rate_constant_per_s": {"rev-vdW-DF2": [2.8, 4.6, 5.9], "r²SCAN+rVV10": [0.9, 3.0, 4.5], "optB88-vdW": [3.4, 5.1, 6.3], "RPBE": [5.0, 6.4, 7.4], "range": [4.1, 3.4, 2.9], "range_without_RPBE": [2.5, 2.1, 1.8]}}}, "in_rev-vdW-DF2": {"apart": {"CH3CHC(O)CHCHCHC*": "C to 3 Rh; C to 1 Rh (×3); O to 1 Rh", "O*": "O to 3 Rh", "CH2CHC(O)CHCHCHC*": "C to 3 Rh; C to 1 Rh (×6); O to 1 Rh", "OH*": "O to 3 Rh"}, "along_the_path": {"before": {"eV_against_the_top_on_the_structures_mesh": -1.13, "parting_C12–H15_Å": 1.1, "forming_H15–O16_Å": 2.51, "bonded": "C to 3 Rh; C to 1 Rh (×5); O to 1 Rh; O to 3 Rh"}, "top": {"eV_against_the_top_on_the_structures_mesh": 0.0, "parting_C12–H15_Å": 1.46, "forming_H15–O16_Å": 1.13, "bonded": "C to 3 Rh; C to 1 Rh (×5); O to 1 Rh; O to 3 Rh"}, "after": {"eV_against_the_top_on_the_structures_mesh": -0.09, "parting_C12–H15_Å": 1.88, "forming_H15–O16_Å": 1.0, "bonded": "C to 3 Rh; C to 1 Rh (×4); O to 1 Rh; O to 3 Rh"}}, "at_the_top": {"bonds_to_the_slab_Å": {"C1–Rh(s)": [1.95, 2.01, 2.05], "C2–Rh(s)": [2.18], "C4–Rh(s)": [2.27], "C6–Rh(s)": [2.12], "C8–Rh(s)": [2.35], "O9–Rh(s)": [2.07], "C10–Rh(s)": [2.54], "O16–Rh(s)": [2.07, 2.08, 2.18]}, "own_bonds_Å": {"C1–C2": 1.43, "C2–C4": 1.47, "C4–C6": 1.43, "C6–C8": 1.48, "C8–O9": 1.33, "C8–C10": 1.45, "C10–C12": 1.4}, "bader_charge_e": -1.27, "bader_charges_e": {"C1": -0.34, "C2": -0.06, "C4": -0.07, "C6": -0.08, "C8": 0.61, "O9": -1.02, "C10": -0.05, "C12": -0.14, "O16": -0.92}, "work_function_eV": {"clean": 5.43, "with_it": 4.67}, "d_band_centre_of_the_bonded_atoms_when_clean_eV": -1.77, "largest_move_of_a_slab_atom_Å": 0.19, "wavenumbers_cm-1": "914i 91 101 158 210 241 279 290 299 327 355 397 401 424 465 474 508 540 556 611 624 679 786 827 848 859 893 928 955 1012 1085 1091 1132 1168 1198 1211 1270 1307 1312 1378 1405 1514 2990 3010 3016 3017 3051 3111", "structure_Å": "C1 0.00 0.00 1.26; C2 1.13 -0.31 2.08; H3 1.10 -1.19 2.75; C4 2.36 0.51 2.13; H5 3.25 -0.05 2.44; C6 2.51 1.93 2.11; H7 1.66 2.58 2.37; C8 3.86 2.52 2.18; O9 4.92 1.72 2.11; C10 4.02 3.86 2.72; H11 3.11 4.46 2.80; C12 5.19 4.29 3.36; H13 5.11 5.15 4.03; H14 5.94 3.53 3.60; H15 6.03 4.91 2.34; O16 6.58 5.29 1.43; Rh(s) -1.42 -0.89 0.16; Rh(s) -0.11 1.51 0.03; Rh(s) 1.32 -0.94 0.01; Rh(s) 2.59 1.41 0.06; Rh(s) 3.92 3.76 0.19; Rh(s) 5.33 1.43 0.10; Rh(s) 6.67 3.77 0.01; Rh(s) 5.29 6.08 0.01; Rh(s) 8.05 6.09 0.03"}}, "run_times": ["a search for a fragment's poses with the learned potential PET-MAD (79 atoms): 761 s on 16 vCPUs (Intel Xeon).", "a search for a step's saddles with the learned potential PET-MAD (80 atoms): 1,378 s on 16 vCPUs (Intel Xeon).", "rev-vdW-DF2 search for a saddle and its ends in our DFT code, with the learned potential PET-MAD choosing the steps, 2 runs (80 atoms): 773 to 823 s each on 16 vCPUs (AMD EPYC, Intel Xeon).", "rev-vdW-DF2 relaxation of a slab in our DFT code (64 atoms): 27 s on 16 vCPUs (AMD EPYC).", "rev-vdW-DF2 single point on a slab in our DFT code, with a search for lower electronic states, 3 runs (64 to 80 atoms): 18 to 372 s each on 16 vCPUs (AMD EPYC).", "r²SCAN+rVV10 single point on a slab in our DFT code, with a search for lower electronic states, 2 runs (64 to 80 atoms): 101 to 173 s each on 16 vCPUs (AMD EPYC).", "optB88-vdW single point on a slab in our DFT code, with a search for lower electronic states, 2 runs (64 to 80 atoms): 40 to 146 s each on 16 vCPUs (AMD EPYC, Intel Xeon).", "RPBE single point on a slab in our DFT code, with a search for lower electronic states, 2 runs (64 to 80 atoms): 29 to 46 s each on 16 vCPUs (AMD EPYC).", "searches for saddles and their ends with a learned potential, and not DFT (80 atoms): 5 s on one shared H100.", "rev-vdW-DF2 force constants of an adsorbate by finite differences in our DFT code, 3 runs (80 atoms): 531 to 1,590 s each on 16 vCPUs (AMD EPYC, Intel Xeon)."]}